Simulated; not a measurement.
{"formula": "Y2MnGe4O12", "space_group": "Cmme", "property": "magnetic ground state among collinear orders", "method": {"name": "r²SCAN+U (U = 1.7 eV on Mn)", "program": "dft", "known_error": "On oxides and halides with a U in our tests, it told rightly whether a magnet has a net moment or is an antiferromagnet in 158 of 184, missed measured ordered moments by 0.3 μB on average, and gave an order to 10 of 11 that really have none. Its competing phases and elements may have used any of our builds. Put on one zero, their energies agreed within 0.13 meV per atom in nine of ten, but about one magnetic run in fifty ended in another state."}, "notes": ["The moments are spins alone, and a site's is that within a sphere whose radius is about 0.4 of its atom's shortest bond.", "In our tests on oxides of divalent Mn or Ni, the gap in r²SCAN with a U was mostly too narrow, by up to 1.8 eV."], "caution": "Some of these results are doubtful; see the notes after them.", "values": {"magnetic_order": "antiferromagnetic", "kind_of_order_is_decided_in_this_method": false, "net_moment_μB_per_formula_unit": 0.0, "site_moments_μB": {"Mn": [4.23, -4.23]}, "list_of_orders": [{"order": "spins opposed in all of the Mn–Mn pairs at 4.98 Å, none at 6.98 Å and all at 7.05 Å", "energy_meV_per_magnetic_atom": -0.3}, {"order": "spins opposed in all of the Mn–Mn pairs at 4.98 Å, all at 6.98 Å and all at 7.05 Å", "energy_meV_per_magnetic_atom": -0.3}, {"order": "spins opposed in all of the Mn–Mn pairs at 4.98 Å, half at 6.98 Å and half at 7.05 Å", "energy_meV_per_magnetic_atom": -0.2}, {"order": "spins opposed in all of the Mn–Mn pairs at 4.98 Å, all at 6.98 Å and none at 7.05 Å", "energy_meV_per_magnetic_atom": -0.2}, {"order": "the ground state's order (spins opposed in none of the Mn–Mn pairs at 4.98 Å, all at 6.98 Å and all at 7.05 Å)", "energy_meV_per_magnetic_atom": -0.1}, {"order": "parallel spins", "energy_meV_per_magnetic_atom": 0}]}, "structure": {"cell": {"a": 13.959, "b": 14.108, "c": 4.985}, "sites": [["Y", "4a", 0.25, 0, 0], ["Y", "4e", 0.25, 0.25, 0], ["Mn", "4c", 0, 0, 0], ["Ge", "16o", 0.1126, 0.1345, 0.4934], ["O", "8m", 0, 0.1323, 0.6619], ["O", "8n", 0.1242, 0.25, 0.3319], ["O", "16o", 0.1149, 0.0529, 0.2372], ["O", "16o", 0.1966, 0.1328, 0.7493]], "relaxed_in": "r²SCAN+U (U = 1.7 eV on Mn)", "starting_structure": "a calculated one from the Materials Project"}, "ground_state": {"method": "r²SCAN+U", "program": "dft", "energy_above_hull_meV_per_atom": 6}, "notes_on_the_results": {"notes": ["By their coarse meshes of k-points, the list's energies can be several meV off.", "The lowest orders that were compared lie within 1 meV per magnetic atom of each other, so in this method the crystal would order only below about 10 K, if at all, unless other pairs of spins couple more strongly.", "The magnetic order is undecided, since the lowest states are too close to rank with confidence. One of them has a net moment of 5.0 μB per formula unit, and the values are for another. Spins are parallel out to 4.98 Å, and opposed in all of the Mn–Mn pairs at 6.98 Å and in all at 7.05 Å. The spins form alternating (110) layers, 5.0 Å apart.", "This is the lowest state found from ten collinear starts. The list's distances and energies, per Mn, are from rougher runs with fewer k-points, on the structure relaxed from parallel spins. With the full k-points, and relaxed only where that promised a gain, this state lies 0.1 meV per Mn below parallel spins. Relaxing this order promised next to no gain, so its structure is the one to which the parallel start relaxed. The order that is lowest in the list has no final run to set against this one, so the pattern of the opposed spins is in doubt. The gap depends on the order: in r²SCAN+U and on the same k-points, another state, with a net moment of 5.0 μB per formula unit, has a gap that is 0.06 eV narrower. The list leaves out further states, from −0.2 up."]}}